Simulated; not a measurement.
{"formula": "In2Ta2NbSe6", "space_group": "R32", "property": "electric field gradients and quadrupole couplings", "method": {"name": "r²SCAN", "program": "dft", "known_error": "In our tests on 74 crystals, 83 quadrupole couplings of various elements lay typically 10% from the measured ones, and within 25% four times in five, though small ones can be far off."}, "notes": ["The gradients are for atoms at rest. Vzz is the tensor's principal value of largest size. A coupling is the size of eQVzz/h, for the isotope's tabulated quadrupole moment Q (Stone, IAEA, INDC(NDS)-0833, 2021).", "Spin–orbit coupling is left out, which can move the gradients at and beside In and Ta. In our tests it moved some heavy elements' by next to nothing, and Bi's in Bi₂Se₃ by over half."], "caution": "Some of these results are doubtful; see the notes after them.", "values": {"sites": {"In": {"Vzz_1e21_V_per_m2": -3.31, "asymmetry": 0.0, "Vzz_axis": "along c", "isotope": "115In", "quadrupole_coupling_size_MHz": 61.7, "highest_NQR_line_MHz": 10.3}, "Ta": {"Vzz_1e21_V_per_m2": -8.48, "asymmetry": 0.0, "isotope": "181Ta", "quadrupole_coupling_size_MHz": 650, "highest_NQR_line_MHz": 139}, "Nb": {"Vzz_1e21_V_per_m2": -4.06, "asymmetry": 0.0, "isotope": "93Nb", "quadrupole_coupling_size_MHz": 31.4, "highest_NQR_line_MHz": 5.23}, "Se": {"Vzz_1e21_V_per_m2": 4.54, "asymmetry": 0.52}}}, "structure": {"cell": {"a": 6.052, "c": 25.683}, "sites": [["In", "6c", 0, 0, 0.1483], ["Ta", "6c", 0, 0, 0.3331], ["Nb", "3a", 0, 0, 0], ["Se", "18f", 0.0009, 0.3389, 0.0642]], "relaxed_in": "r²SCAN", "starting_structure": "a calculated one, made by putting other elements into a structure from the Materials Project or the Crystallography Open Database and relaxing it with the learned potential PET-OMat"}, "ground_state": {"method": "r²SCAN", "program": "dft", "energy_above_hull_meV_per_atom": 7, "magnetic_order": "none"}, "notes_on_the_results": {"notes": ["By Löwdin's projections, In's p orbital along the axis of Vzz holds 0.41 electrons, and the two across it 0.37 each on average. These counts move charge from anions to cations, so they compare only between sites with like neighbours, and to about 0.03 electron. In our tests an imbalance of under 0.2 electron followed the gradient poorly.", "At Ta, Nb and Se, a coarser mesh of k-points may change the gradient by up to a quarter, or by 0.04 × 10²¹ V/m² where it is small.", "The remaining notes are on the crystal's structure and ground state.", "The crystal's relaxation moved far from the starting structure."]}, "run_times": {"this_property": ["r²SCAN single point with electric field gradients (11 atoms, 864 k-points): 23 s on 16 vCPUs (AMD EPYC).", "r²SCAN single point with electric field gradients (11 atoms, 320 k-points): 27 s on 4 vCPUs (AMD EPYC).", "r²SCAN single point (11 atoms, 320 k-points): 41 s on 4 vCPUs (AMD EPYC).", "Together these used 11 vCPU-minutes."]}}